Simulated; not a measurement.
{"formula": "Ca3Co4O9", "space_group": "P1", "property": "electric field gradients and quadrupole couplings", "method": {"name": "r²SCAN+U (U = 2.3 eV on Co)", "program": "dft", "known_error": "In our tests on 74 crystals, none a known magnet or with a U, 83 quadrupole couplings lay typically 10% from the measured ones, but small ones can be far off, and in four salts with nearly degenerate d orbitals Fe's Mössbauer splittings were mostly 1.6 to 3 times too large."}, "notes": ["The gradients are for atoms at rest. Vzz is the tensor's principal value of largest size. A coupling is the size of eQVzz/h, for the isotope's tabulated quadrupole moment Q (Stone, IAEA, INDC(NDS)-0833, 2021). A site's number counts its element's sites in the structure's order.", "The gradients are those of the magnetic state, whose order, uneven filling of the orbitals or slight distortion can give a site a gradient or an asymmetry that the structure's symmetry forbids. Where it makes a site's atoms differ, the largest is given. An NQR line leaves out the hyperfine field of that order, which would split it.", "The remaining notes are on the crystal's structure and ground state.", "In our tests on oxides, the gap in r²SCAN with a U missed measured ones by 0.5 eV on average, and was about as often too wide as too narrow.", "r²SCAN+U can choose the wrong magnetic order, or give one to a crystal that really has none.", "With a U, an order of the d orbitals can distort a crystal far more than it really does."], "caution": "Some of these results are doubtful; see the notes after them.", "values": {"sites": {"Ca1": {"Vzz_1e21_V_per_m2": 3.75, "asymmetry": 0.54, "isotope": "43Ca", "quadrupole_coupling_size_MHz": 3.7, "highest_NQR_line_MHz": 0.768}, "Ca2": {"Vzz_1e21_V_per_m2": 3.55, "asymmetry": 0.56, "isotope": "43Ca", "quadrupole_coupling_size_MHz": 3.5, "highest_NQR_line_MHz": 0.725}, "Ca3": {"Vzz_1e21_V_per_m2": 3.73, "asymmetry": 0.52, "isotope": "43Ca", "quadrupole_coupling_size_MHz": 3.68, "highest_NQR_line_MHz": 0.767}, "Ca4": {"Vzz_1e21_V_per_m2": -2.82, "asymmetry": 0.19, "isotope": "43Ca", "quadrupole_coupling_size_MHz": 2.78, "highest_NQR_line_MHz": 0.594}, "Ca5": {"Vzz_1e21_V_per_m2": -2.76, "asymmetry": 0.31, "isotope": "43Ca", "quadrupole_coupling_size_MHz": 2.72, "highest_NQR_line_MHz": 0.578}, "Ca6": {"Vzz_1e21_V_per_m2": -3.01, "asymmetry": 0.33, "isotope": "43Ca", "quadrupole_coupling_size_MHz": 2.97, "highest_NQR_line_MHz": 0.629}, "Ca7": {"Vzz_1e21_V_per_m2": -3.07, "asymmetry": 0.28, "isotope": "43Ca", "quadrupole_coupling_size_MHz": 3.02, "highest_NQR_line_MHz": 0.643}, "Ca8": {"Vzz_1e21_V_per_m2": -4.16, "asymmetry": 0.04, "isotope": "43Ca", "quadrupole_coupling_size_MHz": 4.1, "highest_NQR_line_MHz": 0.878}, "Ca9": {"Vzz_1e21_V_per_m2": 3.47, "asymmetry": 0.46, "isotope": "43Ca", "quadrupole_coupling_size_MHz": 3.43, "highest_NQR_line_MHz": 0.718}, "Co1": {"Vzz_1e21_V_per_m2": -11.3, "asymmetry": 0.85, "Vzz_axis": "at 57° to its shortest bond (to O)", "isotope": "59Co", "quadrupole_coupling_size_MHz": 114, "highest_NQR_line_MHz": 22.6}, "Co2": {"Vzz_1e21_V_per_m2": -11.5, "asymmetry": 0.89, "Vzz_axis": "at 56° to its shortest bond (to O)", "isotope": "59Co", "quadrupole_coupling_size_MHz": 117, "highest_NQR_line_MHz": 23.0}, "Co3": {"Vzz_1e21_V_per_m2": 10.9, "asymmetry": 0.49, "Vzz_axis": "at 42° to its shortest bond (to O)", "isotope": "59Co", "quadrupole_coupling_size_MHz": 111, "highest_NQR_line_MHz": 23.2}, "Co4": {"Vzz_1e21_V_per_m2": 10.1, "asymmetry": 0.61, "Vzz_axis": "at 41° to its shortest bond (to O)", "isotope": "59Co", "quadrupole_coupling_size_MHz": 103, "highest_NQR_line_MHz": 21.2}, "Co5": {"Vzz_1e21_V_per_m2": -12.0, "asymmetry": 0.84, "Vzz_axis": "at 58° to its shortest bond (to O)", "isotope": "59Co", "quadrupole_coupling_size_MHz": 122, "highest_NQR_line_MHz": 24.2}, "Co6": {"Vzz_1e21_V_per_m2": -12.1, "asymmetry": 0.79, "Vzz_axis": "at 59° to its shortest bond (to O)", "isotope": "59Co", "quadrupole_coupling_size_MHz": 123, "highest_NQR_line_MHz": 24.6}, "Co7": {"Vzz_1e21_V_per_m2": 12.7, "asymmetry": 0.93, "Vzz_axis": "at 38° to its shortest bond (to O)", "isotope": "59Co", "quadrupole_coupling_size_MHz": 129, "highest_NQR_line_MHz": 25.1}, "Co8": {"Vzz_1e21_V_per_m2": 17.1, "asymmetry": 0.18, "Vzz_axis": "at 44° to its shortest bond (to O)", "isotope": "59Co", "quadrupole_coupling_size_MHz": 174, "highest_NQR_line_MHz": 37.2}, "Co9": {"Vzz_1e21_V_per_m2": -13.1, "asymmetry": 0.78, "Vzz_axis": "at 63° to its shortest bond (to O)", "isotope": "59Co", "quadrupole_coupling_size_MHz": 133, "highest_NQR_line_MHz": 26.7}, "Co10": {"Vzz_1e21_V_per_m2": -12.4, "asymmetry": 0.89, "Vzz_axis": "at 61° to its shortest bond (to O)", "isotope": "59Co", "quadrupole_coupling_size_MHz": 126, "highest_NQR_line_MHz": 24.7}, "Co11": {"Vzz_1e21_V_per_m2": -10.6, "asymmetry": 0.74, "Vzz_axis": "at 55° to its shortest bond (to O)", "isotope": "59Co", "quadrupole_coupling_size_MHz": 108, "highest_NQR_line_MHz": 21.7}, "Co12": {"Vzz_1e21_V_per_m2": 9.52, "asymmetry": 0.93, "Vzz_axis": "at 34° to its shortest bond (to O)", "isotope": "59Co", "quadrupole_coupling_size_MHz": 96.7, "highest_NQR_line_MHz": 18.8}, "O1": {"Vzz_1e21_V_per_m2": 2.23, "asymmetry": 0.66, "isotope": "17O", "quadrupole_coupling_size_MHz": 1.38, "highest_NQR_line_MHz": 0.386}, "O2": {"Vzz_1e21_V_per_m2": -2.4, "asymmetry": 0.88, "isotope": "17O", "quadrupole_coupling_size_MHz": 1.49, "highest_NQR_line_MHz": 0.401}, "O3": {"Vzz_1e21_V_per_m2": -4.17, "asymmetry": 0.91, "isotope": "17O", "quadrupole_coupling_size_MHz": 2.58, "highest_NQR_line_MHz": 0.693}, "O4": {"Vzz_1e21_V_per_m2": -4.69, "asymmetry": 0.85, "isotope": "17O", "quadrupole_coupling_size_MHz": 2.9, "highest_NQR_line_MHz": 0.786}, "O5": {"Vzz_1e21_V_per_m2": 4.67, "asymmetry": 0.82, "isotope": "17O", "quadrupole_coupling_size_MHz": 2.89, "highest_NQR_line_MHz": 0.787}, "O6": {"Vzz_1e21_V_per_m2": 4.77, "asymmetry": 0.8, "isotope": "17O", "quadrupole_coupling_size_MHz": 2.95, "highest_NQR_line_MHz": 0.808}, "O7": {"Vzz_1e21_V_per_m2": -4.5, "asymmetry": 0.65, "isotope": "17O", "quadrupole_coupling_size_MHz": 2.79, "highest_NQR_line_MHz": 0.781}, "O8": {"Vzz_1e21_V_per_m2": -4.55, "asymmetry": 0.65, "isotope": "17O", "quadrupole_coupling_size_MHz": 2.82, "highest_NQR_line_MHz": 0.79}, "O9": {"Vzz_1e21_V_per_m2": 3.98, "asymmetry": 0.84, "isotope": "17O", "quadrupole_coupling_size_MHz": 2.46, "highest_NQR_line_MHz": 0.669}, "O10": {"Vzz_1e21_V_per_m2": -5.84, "asymmetry": 0.57, "isotope": "17O", "quadrupole_coupling_size_MHz": 3.61, "highest_NQR_line_MHz": 1.03}, "O11": {"Vzz_1e21_V_per_m2": 3.99, "asymmetry": 0.79, "isotope": "17O", "quadrupole_coupling_size_MHz": 2.47, "highest_NQR_line_MHz": 0.675}, "O12": {"Vzz_1e21_V_per_m2": -6.24, "asymmetry": 0.64, "isotope": "17O", "quadrupole_coupling_size_MHz": 3.86, "highest_NQR_line_MHz": 1.09}, "O13": {"Vzz_1e21_V_per_m2": -2.01, "asymmetry": 0.72, "isotope": "17O", "quadrupole_coupling_size_MHz": 1.24, "highest_NQR_line_MHz": 0.344}, "O14": {"Vzz_1e21_V_per_m2": -1.95, "asymmetry": 0.7, "isotope": "17O", "quadrupole_coupling_size_MHz": 1.2, "highest_NQR_line_MHz": 0.335}, "O15": {"Vzz_1e21_V_per_m2": -5.4, "asymmetry": 0.92, "isotope": "17O", "quadrupole_coupling_size_MHz": 3.34, "highest_NQR_line_MHz": 0.895}, "O16": {"Vzz_1e21_V_per_m2": -5.54, "asymmetry": 0.95, "isotope": "17O", "quadrupole_coupling_size_MHz": 3.43, "highest_NQR_line_MHz": 0.915}, "O17": {"Vzz_1e21_V_per_m2": -4.84, "asymmetry": 0.65, "isotope": "17O", "quadrupole_coupling_size_MHz": 3.0, "highest_NQR_line_MHz": 0.84}, "O18": {"Vzz_1e21_V_per_m2": -4.06, "asymmetry": 1.0, "isotope": "17O", "quadrupole_coupling_size_MHz": 2.51, "highest_NQR_line_MHz": 0.664}, "O19": {"Vzz_1e21_V_per_m2": -4.09, "asymmetry": 0.84, "isotope": "17O", "quadrupole_coupling_size_MHz": 2.53, "highest_NQR_line_MHz": 0.688}, "O20": {"Vzz_1e21_V_per_m2": -3.6, "asymmetry": 0.31, "isotope": "17O", "quadrupole_coupling_size_MHz": 2.23, "highest_NQR_line_MHz": 0.656}, "O21": {"Vzz_1e21_V_per_m2": -3.81, "asymmetry": 0.37, "isotope": "17O", "quadrupole_coupling_size_MHz": 2.36, "highest_NQR_line_MHz": 0.69}, "O22": {"Vzz_1e21_V_per_m2": 3.06, "asymmetry": 0.8, "isotope": "17O", "quadrupole_coupling_size_MHz": 1.9, "highest_NQR_line_MHz": 0.518}, "O23": {"Vzz_1e21_V_per_m2": 2.93, "asymmetry": 0.81, "isotope": "17O", "quadrupole_coupling_size_MHz": 1.81, "highest_NQR_line_MHz": 0.494}, "O24": {"Vzz_1e21_V_per_m2": 3.13, "asymmetry": 0.79, "isotope": "17O", "quadrupole_coupling_size_MHz": 1.94, "highest_NQR_line_MHz": 0.531}, "O25": {"Vzz_1e21_V_per_m2": 2.98, "asymmetry": 0.79, "isotope": "17O", "quadrupole_coupling_size_MHz": 1.85, "highest_NQR_line_MHz": 0.506}, "O26": {"Vzz_1e21_V_per_m2": 3.01, "asymmetry": 0.68, "isotope": "17O", "quadrupole_coupling_size_MHz": 1.86, "highest_NQR_line_MHz": 0.519}, "O27": {"Vzz_1e21_V_per_m2": 3.01, "asymmetry": 0.68, "isotope": "17O", "quadrupole_coupling_size_MHz": 1.86, "highest_NQR_line_MHz": 0.519}}}, "structure": {"cell": {"a": 5.292, "b": 10.953, "c": 11.038, "alpha": 81.24, "beta": 89.99, "gamma": 89.58}, "sites": [["Ca", "1a", 0, 0, 0], ["Ca", "1a", 0.0001, 0.578, 0.5774], ["Ca", "1a", 0.002, 0.8403, 0.3184], ["Ca", "1a", 0.0207, 0.1634, 0.4193], ["Ca", "1a", 0.0237, 0.6772, 0.8967], ["Ca", "1a", 0.0517, 0.3271, 0.0493], ["Ca", "1a", 0.0538, 0.5158, 0.2655], ["Ca", "1a", 0.9584, 0.9201, 0.6586], ["Ca", "1a", 0.9989, 0.2606, 0.7405], ["Co", "1a", 0.4696, 0.1152, 0.6447], ["Co", "1a", 0.471, 0.7243, 0.6724], ["Co", "1a", 0.4728, 0.9033, 0.8702], ["Co", "1a", 0.4729, 0.936, 0.4467], ["Co", "1a", 0.4896, 0.1905, 0.916], ["Co", "1a", 0.4911, 0.6496, 0.4001], ["Co", "1a", 0.5224, 0.066, 0.1894], ["Co", "1a", 0.5241, 0.7857, 0.1306], ["Co", "1a", 0.529, 0.4635, 0.797], ["Co", "1a", 0.5298, 0.3775, 0.5253], ["Co", "1a", 0.5744, 0.3163, 0.2671], ["Co", "1a", 0.5748, 0.5428, 0.0491], ["O", "1a", 0.2415, 0.311, 0.2713], ["O", "1a", 0.245, 0.5254, 0.0464], ["O", "1a", 0.2891, 0.9953, 0.3097], ["O", "1a", 0.2896, 0.8431, 0.0078], ["O", "1a", 0.2918, 0.0223, 0.5539], ["O", "1a", 0.2926, 0.8176, 0.7643], ["O", "1a", 0.2952, 0.2671, 0.5907], ["O", "1a", 0.2951, 0.5747, 0.7284], ["O", "1a", 0.313, 0.3308, 0.866], ["O", "1a", 0.3139, 0.1282, 0.0629], ["O", "1a", 0.3155, 0.5099, 0.4504], ["O", "1a", 0.3161, 0.7093, 0.2518], ["O", "1a", 0.3519, 0.0745, 0.8157], ["O", "1a", 0.3526, 0.7649, 0.5016], ["O", "1a", 0.7211, 0.421, 0.6607], ["O", "1a", 0.7217, 0.9216, 0.1589], ["O", "1a", 0.7408, 0.1628, 0.2525], ["O", "1a", 0.7517, 0.4217, 0.1582], ["O", "1a", 0.7531, 0.679, 0.0736], ["O", "1a", 0.7614, 0.3493, 0.4114], ["O", "1a", 0.7613, 0.4908, 0.9106], ["O", "1a", 0.8027, 0.125, 0.6356], ["O", "1a", 0.8033, 0.9387, 0.4602], ["O", "1a", 0.8042, 0.7147, 0.6832], ["O", "1a", 0.8039, 0.899, 0.859], ["O", "1a", 0.8237, 0.1895, 0.9318], ["O", "1a", 0.8256, 0.6511, 0.3857]], "relaxed_in": "r²SCAN+U (U = 2.3 eV on Co)", "starting_structure": "a calculated one from the Materials Project"}, "ground_state": {"method": "r²SCAN+U", "program": "dft", "energy_above_hull_meV_per_atom": 117, "magnetic_order": "ferrimagnetic"}, "notes_on_the_results": {"notes": ["By Löwdin's projections, Co7's d orbitals hold 6.97 electrons, and dxy + dx²−y² − (dxz + dyz)/2 − dz² is +0.59, with z along the axis of Vzz; Co8's d orbitals hold 6.97 electrons, and dxy + dx²−y² − (dxz + dyz)/2 − dz² is +0.65, with z along the axis of Vzz; Co9's d orbitals hold 6.96 electrons, and dxy + dx²−y² − (dxz + dyz)/2 − dz² is −0.56, with z along the axis of Vzz. These counts move charge from anions to cations, so they compare only between sites with like neighbours, and to about 0.03 electron. A positive imbalance makes Vzz more positive, but uneven p orbitals, which aren't counted, often outweigh it.", "Where the asymmetry is near 1, Vzz's sign and axis say little.", "The remaining notes are on the crystal's structure and ground state.", "The crystal's relaxation began in space group Cmm2 with 48 atoms in the primitive cell, and didn't keep that symmetry.", "Its opposed Co moments are equal, as in an antiferromagnet, and it counts as ferrimagnetic only because no symmetry relates their sites.", "The electrons with a U may settle in several states, and the search for others didn't end, so a lower one may have been missed."]}, "run_times": {"this_property": ["r²SCAN+U single point with electric field gradients (48 atoms, 63 k-points, spin-polarised): 3.4 min on 16 vCPUs (AMD EPYC).", "r²SCAN+U single point (48 atoms, 63 k-points, spin-polarised): 17 min on 16 vCPUs (Intel Xeon).", "Together these used 5.3 vCPU-hours."]}}